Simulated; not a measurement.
{"material": "amorphous SiO₂/largely crystalline HfO₂ with an oxide layer of 50% Ba and 50% Y, at 3.6×10¹⁴ cations/cm²", "family": "thinner and thicker dipole layers between amorphous silica and largely crystalline hafnia", "design": {"dopant": "Y", "codopant": "Ba", "share": 50, "cations": 4}, "added_cations_1e14_per_cm2": {"Ba": 1.81, "Y": 1.81}, "method": "Learned potentials made this structure. NEP89 quenched the two films, and PET-MAD relaxed them, and then, with every mass set to 25 u, melted the middle of the stack at 5000 K, held it at 3200 K for 4.5 ps, cooled it to 1400 K in 9 ps and then to 100 K, and relaxed it. r²SCAN at 500 eV (PAW, Γ point, dipole correction) then relaxed it for up to 12 steps, towards 0.12 eV/Å. Atoms tagged 0 stayed where the potentials put them, and those tagged 2 moved as one body. The undoped stacks' and crystalline oxides' values were calculated beforehand in the DFT code, with the same PAW files. A threshold shift is the vacuum step of a blank, which is the same stack with a layer of HfO₂, less this stack's. The blank's layer has as many cations as this one. What HSE06 adds to the blank is taken from a blank with eight. No cell was tested for whether bonds still join the silica to the hafnia.", "check_against_measurements": "At this dose the method failed its check. With La, Al and Y, mean shifts from the blank were 0.165 V off, where predicting no shift gives 0.166, though the three came out in the measured order. From the stack with no layer, which wasn't the check's zero, they were 0.05 V off. The measured values were interpolated or scaled from other doses, and the other elements and quantities are unchecked at this one. No measured shift was compared for Ba. Measured with Y alone, in other stacks: −0.14 V for 0.1 nm of its oxide, and −0.22 V for 0.7 nm (Zheng et al., IEEE Transactions on Electron Devices, 2022).", "limits": "There is no silicon channel, gate metal or fixed charge, and the layer was put at the interface by hand. The potentials have no explicit long-range electrostatics. PET-MAD's energies favour large dipoles more than r²SCAN's do, so it probably exaggerates differences between layers. The slab's free faces can set its gap. The melt's height is fixed by an assumed volume for each oxide, which the added thickness mostly repeats.", "note": "This is one small glass. Its step scatters from glass to glass by 0.6 to 1.2 V, depending on the layer, so only the mean of many is a prediction. A state's shares are as the DFT code divides it among the atoms, and another division would give other shares.", "zero_of_the_shifts": "The blank only adds HfO₂ to HfO₂, which should shift nothing, yet its vacuum step lies 0.21 ± 0.05 V from that of the stack with no layer, for an unknown cause. So the zero of these shifts is unsure by about that much, and those from the blank were mostly more negative than the measured ones.", "threshold_shift_of_all_cells_V": {"mean": -0.535, "standard_error": 0.074, "cells": 128, "mean_from_the_stack_with_no_layer": -0.322}, "r2SCAN": {"vacuum_step_hafnia_less_silica_eV": -0.855, "slab_gap_eV": 4.154, "highest_filled_state_shares": {"O": 0.94, "Si": 0.03, "Hf": 0.02, "Ba": 0.01, "Y": 0.0}, "lowest_empty_state_shares": {"O": 0.41, "Si": 0.0, "Hf": 0.59, "Ba": 0.0, "Y": 0.0}, "threshold_shift_V": -1.031, "largest_force_left_eV_per_angstrom": 0.119, "dopants": {"Ba": {"effective_coordination_number": 6.11, "oxygen_bond_angstrom": 2.77, "share_of_its_oxygens_on_Si": 0.79, "share_of_its_oxygens_on_Hf": 0.43}, "Y": {"effective_coordination_number": 5.17, "oxygen_bond_angstrom": 2.216, "share_of_its_oxygens_on_Si": 0.27, "share_of_its_oxygens_on_Hf": 0.82}}, "Si_O_Si_bridges": 42, "oxygens_on_one_Si": 12, "O_O_bonds": 0}, "structure_from_the_learned_potentials": {"cell_angstrom": [10.5, 10.5, 29.0], "elements": "O O Si O Si Si Si O O O O Si O O O O O O O Si O Si O Si O Si Si O O Si O Si O O O O O Si O O Si O Si Si O O Si O O O O Si Si O O O Si O Si O O O O O O O O Si O Si Si O Hf O O Hf O Hf O O Hf O Hf O O O O O Hf Hf O O Hf O O O O Hf O O Hf O O O O O O O Hf Hf O O O O Hf O Hf O Hf Hf O O Hf Hf Hf O O Hf O O Hf O Hf O O O O Hf O Hf O O O O Ba O O Y O Ba O O Y", "tags": "011100011011011010010101011011011011110001000101111110110001100010011101221111111222212112211211212112111122122121222221122211212222211122112121111111111", "positions_angstrom": [[1.367, 3.552, 9.41], [2.578, 2.802, 11.512], [7.1, 4.536, 9.822], [1.298, 5.712, 16.419], [2.68, 0.043, 7.615], [1.785, 3.06, 7.913], [7.221, 2.867, 6.298], [4.503, 9.094, 13.621], [7.223, 5.563, 13.659], [1.906, 1.447, 7.846], [4.104, 0.728, 12.182], [4.698, 9.701, 12.159], [5.672, 4.278, 9.002], [3.803, 7.375, 15.398], [3.467, 6.313, 18.515], [3.459, 10.0, 8.961], [10.428, 2.333, 11.141], [0.466, 3.497, 6.988], [2.461, 7.602, 8.94], [8.822, 2.468, 11.246], [6.526, 1.433, 5.897], [0.727, 10.5, 13.723], [8.234, 2.994, 7.651], [7.632, 10.025, 10.925], [9.153, 5.465, 6.921], [7.18, 4.226, 12.8], [8.664, 0.133, 14.9], [6.089, 9.77, 7.131], [3.516, 2.889, 13.891], [3.057, 1.844, 12.728], [8.081, 5.749, 9.239], [10.452, 8.776, 11.191], [8.137, 1.014, 11.269], [5.876, 3.805, 6.511], [0.687, 9.468, 12.465], [0.785, 4.718, 11.859], [6.562, 4.778, 11.361], [1.159, 3.392, 10.992], [10.291, 7.312, 8.234], [7.688, 7.738, 7.709], [4.943, 3.433, 7.822], [8.583, 3.41, 12.572], [8.811, 6.591, 8.041], [9.366, 3.856, 6.768], [3.839, 0.305, 6.467], [3.914, 8.673, 11.111], [5.399, 0.698, 6.863], [3.069, 3.684, 18.203], [0.273, 7.196, 11.308], [9.898, 6.313, 13.668], [6.271, 9.713, 11.742], [0.605, 6.212, 12.574], [6.644, 2.272, 14.875], [5.242, 8.067, 8.921], [8.103, 3.281, 10.061], [9.799, 0.76, 13.873], [3.756, 8.474, 9.492], [8.5, 3.417, 5.379], [6.584, 8.789, 8.298], [4.185, 4.226, 16.028], [1.944, 6.568, 13.391], [1.533, 9.385, 7.318], [3.312, 3.668, 7.612], [7.314, 9.8, 9.347], [7.223, 0.769, 14.479], [0.505, 9.265, 9.711], [5.182, 1.82, 8.054], [4.908, 8.534, 15.129], [6.175, 3.128, 13.476], [3.76, 2.704, 15.544], [1.046, 8.33, 8.497], [8.843, 9.011, 11.317], [8.387, 9.609, 22.087], [4.889, 0.544, 23.614], [6.304, 6.295, 18.056], [1.499, 0.206, 17.189], [2.238, 8.789, 17.447], [4.85, 4.871, 17.967], [8.463, 9.398, 19.969], [5.208, 1.92, 15.633], [10.084, 2.942, 19.516], [10.135, 5.477, 21.805], [1.383, 4.358, 22.091], [3.137, 0.221, 21.802], [3.136, 5.468, 21.796], [8.563, 1.616, 19.487], [10.137, 0.226, 21.794], [4.88, 1.553, 19.664], [1.615, 5.21, 18.265], [6.637, 6.944, 23.187], [1.385, 0.543, 23.615], [8.655, 6.066, 16.24], [5.15, 10.5, 17.994], [1.383, 2.985, 23.565], [4.762, 9.694, 16.225], [8.769, 6.867, 19.072], [4.882, 2.986, 23.569], [8.16, 5.272, 17.996], [3.135, 2.942, 21.609], [6.653, 3.85, 17.876], [6.621, 2.665, 19.49], [8.384, 5.797, 23.621], [7.79, 3.153, 15.513], [3.154, 0.555, 18.275], [1.353, 3.956, 20.024], [1.422, 9.358, 20.038], [10.136, 8.2, 21.608], [6.636, 8.198, 21.604], [8.162, 7.073, 14.666], [10.137, 6.947, 23.193], [4.886, 5.795, 23.61], [5.073, 4.182, 19.909], [10.137, 2.95, 21.607], [8.316, 4.15, 19.934], [3.137, 6.942, 23.184], [3.136, 8.194, 21.6], [10.138, 1.693, 23.189], [6.638, 0.225, 21.797], [6.637, 1.691, 23.192], [2.952, 2.25, 19.508], [10.103, 4.259, 17.975], [8.388, 0.543, 23.615], [1.386, 9.608, 22.086], [3.137, 1.691, 23.193], [10.182, 8.286, 19.497], [2.462, 1.88, 16.084], [8.386, 8.238, 23.56], [2.875, 8.156, 19.247], [4.886, 8.236, 23.558], [8.388, 2.985, 23.562], [4.886, 4.354, 22.09], [6.637, 5.473, 21.799], [8.387, 4.36, 22.092], [6.307, 7.755, 14.958], [9.138, 0.712, 16.347], [1.135, 6.856, 19.325], [1.389, 8.237, 23.559], [4.888, 9.608, 22.086], [0.965, 1.637, 18.731], [8.392, 0.108, 18.133], [1.388, 5.796, 23.616], [1.747, 1.157, 13.323], [6.631, 2.946, 21.612], [10.255, 9.615, 17.979], [10.134, 3.745, 15.159], [4.75, 9.069, 19.545], [8.763, 9.019, 14.778], [1.708, 7.566, 15.447], [6.673, 1.271, 17.936], [4.352, 5.562, 13.66], [6.906, 9.306, 17.836], [1.182, 9.837, 15.148], [6.771, 7.884, 19.406]]}, "structure_after_r2SCAN": {"cell_angstrom": [10.5, 10.5, 29.0], "elements": "O O Si O Si Si Si O O O O Si O O O O O O O Si O Si O Si O Si Si O O Si O Si O O O O O Si O O Si O Si Si O O Si O O O O Si Si O O O Si O Si O O O O O O O O Si O Si Si O Hf O O Hf O Hf O O Hf O Hf O O O O O Hf Hf O O Hf O O O O Hf O O Hf O O O O O O O Hf Hf O O O O Hf O Hf O Hf Hf O O Hf Hf Hf O O Hf O O Hf O Hf O O O O Hf O Hf O O O O Ba O O Y O Ba O O Y", "tags": "011100011011011010010101011011011011110001000101111110110001100010011101221111111222212112211211212112111122122121222221122211212222211122112121111111111", "positions_angstrom": [[1.367, 3.552, 9.41], [2.523, 2.638, 11.444], [7.111, 4.517, 9.816], [1.266, 5.373, 16.256], [2.68, 0.043, 7.615], [1.785, 3.06, 7.913], [7.221, 2.867, 6.298], [4.442, 8.982, 13.578], [7.139, 5.385, 13.686], [1.906, 1.447, 7.846], [4.16, 0.634, 12.085], [4.706, 9.596, 12.14], [5.672, 4.278, 9.002], [3.758, 7.132, 15.256], [3.366, 5.951, 18.389], [3.459, 10.0, 8.961], [10.388, 2.207, 11.054], [0.466, 3.497, 6.988], [2.461, 7.602, 8.94], [8.791, 2.384, 11.201], [6.526, 1.433, 5.897], [0.722, 10.289, 13.667], [8.234, 2.994, 7.651], [7.617, 9.948, 10.93], [9.153, 5.465, 6.921], [7.149, 4.092, 12.775], [8.659, -0.04, 14.815], [6.089, 9.77, 7.131], [3.445, 2.7, 13.806], [3.036, 1.663, 12.63], [8.081, 5.749, 9.239], [10.422, 8.649, 11.136], [8.088, 0.948, 11.264], [5.876, 3.805, 6.511], [0.65, 9.23, 12.449], [0.707, 4.564, 11.837], [6.573, 4.727, 11.35], [1.115, 3.269, 10.959], [10.291, 7.312, 8.234], [7.688, 7.738, 7.709], [4.943, 3.433, 7.822], [8.574, 3.317, 12.534], [8.811, 6.591, 8.041], [9.366, 3.856, 6.768], [3.839, 0.305, 6.467], [3.892, 8.608, 11.096], [5.399, 0.698, 6.863], [2.976, 3.318, 18.06], [0.212, 7.052, 11.18], [9.824, 6.201, 13.555], [6.279, 9.567, 11.741], [0.534, 6.089, 12.474], [6.611, 2.087, 14.764], [5.242, 8.067, 8.921], [8.088, 3.237, 10.032], [9.824, 0.606, 13.827], [3.756, 8.474, 9.492], [8.5, 3.417, 5.379], [6.584, 8.789, 8.298], [4.102, 3.95, 15.925], [1.888, 6.425, 13.263], [1.533, 9.385, 7.318], [3.312, 3.668, 7.612], [7.314, 9.8, 9.347], [7.236, 0.609, 14.366], [0.505, 9.265, 9.711], [5.182, 1.82, 8.054], [4.835, 8.327, 15.04], [6.151, 2.941, 13.358], [3.705, 2.421, 15.441], [1.046, 8.33, 8.497], [8.826, 8.92, 11.269], [8.268, 9.17, 21.93], [4.77, 0.106, 23.457], [6.214, 5.929, 17.862], [1.4, -0.162, 17.096], [2.139, 8.418, 17.327], [4.758, 4.522, 17.848], [8.351, 8.993, 19.811], [5.174, 1.685, 15.472], [9.968, 2.574, 19.35], [10.015, 5.038, 21.648], [1.263, 3.919, 21.934], [3.018, -0.218, 21.645], [3.016, 5.029, 21.639], [8.47, 1.224, 19.354], [10.018, -0.213, 21.637], [4.776, 1.198, 19.51], [1.521, 4.836, 18.105], [6.517, 6.505, 23.03], [1.265, 0.104, 23.458], [8.632, 5.866, 16.145], [5.046, 10.147, 17.942], [1.263, 2.546, 23.408], [4.61, 9.456, 16.151], [8.64, 6.445, 18.94], [4.762, 2.548, 23.412], [8.057, 4.897, 17.802], [3.015, 2.504, 21.452], [6.534, 3.477, 17.734], [6.533, 2.288, 19.333], [8.264, 5.358, 23.464], [7.73, 2.999, 15.419], [3.032, 0.168, 18.202], [1.242, 3.557, 19.858], [1.283, 8.954, 19.88], [10.016, 7.761, 21.451], [6.516, 7.759, 21.447], [8.117, 6.913, 14.611], [10.017, 6.508, 23.036], [4.767, 5.356, 23.453], [4.957, 3.798, 19.773], [10.018, 2.511, 21.45], [8.207, 3.756, 19.76], [3.018, 6.503, 23.027], [3.017, 7.755, 21.443], [10.018, 1.254, 23.032], [6.518, -0.214, 21.64], [6.518, 1.252, 23.035], [2.836, 1.89, 19.361], [10.015, 3.897, 17.798], [8.268, 0.104, 23.458], [1.267, 9.169, 21.929], [3.017, 1.252, 23.036], [10.056, 7.865, 19.34], [2.444, 1.559, 15.981], [8.266, 7.8, 23.403], [2.762, 7.769, 19.131], [4.766, 7.797, 23.401], [8.269, 2.546, 23.406], [4.766, 3.915, 21.933], [6.518, 5.034, 21.642], [8.267, 3.921, 21.935], [6.27, 7.626, 14.879], [9.104, 0.484, 16.289], [1.021, 6.46, 19.164], [1.269, 7.798, 23.402], [4.768, 9.169, 21.929], [0.837, 1.265, 18.572], [8.293, -0.278, 18.009], [1.269, 5.357, 23.459], [1.773, 0.886, 13.196], [6.512, 2.507, 21.454], [10.132, 9.185, 17.805], [10.118, 3.541, 15.008], [4.639, 8.678, 19.455], [8.746, 8.854, 14.667], [1.651, 7.284, 15.356], [6.582, 0.898, 17.795], [4.273, 5.315, 13.572], [6.786, 8.939, 17.712], [1.15, 9.581, 15.066], [6.66, 7.486, 19.251]]}, "run_times": ["melt and quench of 2 cells with the learned potential PET-MAD, 64 runs (153 atoms): 1,870 to 5,090 s each on 4 vCPUs (AMD EPYC, Intel Xeon).", "r²SCAN relaxation, 128 runs (153 atoms): 103 to 1,250 s each on 16 vCPUs (AMD EPYC, Intel Xeon).", "HSE06 single point, 4 runs (153 atoms): 381 to 768 s each on 16 vCPUs (AMD EPYC, Intel Xeon)."]}